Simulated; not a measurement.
{"formula": "PtSiP", "space_group": "Pbca", "property": "relaxed structure and formation energy", "method": {"name": "r²SCAN", "program": "dft", "known_error": "On compounds other than oxides and halides in our tests, it missed measured formation enthalpies by 0.06 eV per atom and volumes by 1.6% on average. Its competing phases and elements may have used any of our builds. Put on one zero, their energies agreed within 0.13 meV per atom in nine of ten, but about one magnetic run in fifty ended in another state."}, "notes": ["A learned potential took the relaxation's first steps, and DFT finished it. No distortion of lower symmetry was looked for, except any that an order of spins or orbitals brings, so the crystal may be unstable against one.", "The values with spin–orbit coupling rest on a further run, with no atom moved. All the others leave it out.", "The hull is built from a list of measured and predicted phases of these elements, in the same method. Most of those were relaxed by a learned potential and then loosely by DFT, which in a few left the potential's cell as it was.", "In our tests the cohesive energies of 22 transition metals missed by 0.4 eV per atom on average, and a compound carries its elements' errors in proportion.", "The formation energy is relative to fcc Pt, diamond Si and black P (measured enthalpies usually start from red P or else from white P, which lies higher).", "Our list of phases has no other structure of this formula, so none was compared."], "caution": "Some of these results are doubtful; see the notes after them.", "structure": {"cell": {"a": 5.968, "b": 5.974, "c": 10.747}, "sites": [["Pt", "8c", 0.0041, 0.1173, 0.1173], ["Si", "8c", 0.1308, 0.2421, 0.4183], ["P", "8c", 0.1142, 0.5017, 0.1722]], "relaxed_in": "r²SCAN", "before_relaxation": {"source": "a guess, made by putting other elements into another crystal's structure, and relaxing or resizing it with learned potentials", "space_group": "Pbca", "cell": {"a": 5.942, "b": 5.97, "c": 10.842}, "sites": [["Pt", "8c", 0.0007, 0.1196, 0.118], ["Si", "8c", 0.1271, 0.2421, 0.4206], ["P", "8c", 0.1151, 0.5041, 0.1713]]}}, "values": {"formation_energy_eV_per_atom": -0.613, "energy_above_hull_meV_per_atom": 35, "cohesive_energy_eV_per_atom": 5.19, "band_gap_eV": 0.23, "gap_is_direct": true, "least_direct_gap_eV": 0.23, "density_g_per_cm3": 8.81, "volume_Å3_per_atom": 15.97, "magnetic_order": "none", "formation_energy_with_spin_orbit_eV_per_atom": -0.608, "band_gap_with_spin_orbit_eV": 0.25, "least_direct_gap_with_spin_orbit_eV": 0.25, "dimensions_of_bonding": 3, "is_polar": false, "nearest_neighbours_Å": {"Si–P": 2.27, "Pt–Si": 2.38}, "neighbours": {"Pt": "3 Si (1 at 2.38, 1 at 2.41 and 1 at 2.42 Å), 3 P (1 at 2.45, 1 at 2.46 and 1 at 2.47 Å) and 1 Pt at 2.88 Å", "Si": "1 P at 2.27 Å and 3 Pt (1 at 2.38, 1 at 2.41 and 1 at 2.42 Å) [2 more P at 3.07 to 3.10 Å]", "P": "1 Si at 2.27 Å and 3 Pt (1 at 2.45, 1 at 2.46 and 1 at 2.47 Å) [PSiPt₃ tetrahedron, angles 92 to 117°]"}, "shortest_distances_of_other_pairs_Å": {"Si–Si": 3.31}, "lowest_mixture_of_other_formulas": [{"formula": "PtP2", "space_group": "Pa-3", "share_of_atoms": 0.333, "formation_energy_eV_per_atom": -0.794, "structure_is_from": "the Materials Project"}, {"formula": "PtSi", "space_group": "Pnma", "share_of_atoms": 0.333, "formation_energy_eV_per_atom": -0.69, "structure_is_from": "the Materials Project"}, {"formula": "PtSi3P2", "space_group": "P1", "share_of_atoms": 0.333, "formation_energy_eV_per_atom": -0.458, "structure_is_from": "the Materials Project"}], "energy_above_that_mixture_meV_per_atom": 35}, "notes_on_the_results": {"notes": ["With a gap as narrow as this crystal's, r²SCAN can put the wrong valley lowest, as it does in Ge.", "Through its 3 P, Pt shares corners with 6 Pt (Pt–P–Pt 114 to 117°). That count leaves out Si.", "The relaxed crystal is itself among the listed phases, one built by analogy with a form of PtSiSb.", "No moments survive from a start with parallel spins.", "The band gap is direct, at Γ.", "Spin–orbit coupling changes the gap by at most a third, and on average narrows the direct gaps by under a third of the least one, so the bands are taken not to be inverted by it.", "In r²SCAN, a gap as narrow as this crystal's is often half the real one, or less."]}, "run_times": {"relaxation_and_ground_state": ["The learned potential PET-MAD, first guess at the structure, which DFT may not use (24 atoms): 13 s on 4 vCPUs (AMD EPYC).", "r²SCAN single point, 5 runs (24 atoms): from 17 s (36 k-points, light settings) to 39 s (100 k-points) on 4 vCPUs (Intel Xeon), summing to 2.5 min.", "r²SCAN single point (24 atoms, 128 k-points): 21 s on 16 vCPUs (Intel Xeon).", "r²SCAN relaxation (24 atoms, 48 k-points, 7 steps): 20 s on 16 vCPUs (Intel Xeon).", "r²SCAN single point with band energies (24 atoms, 64 k-points, bands at 94 k-points): 31 s on 16 vCPUs (Intel Xeon).", "r²SCAN single point with band energies (24 atoms, 64 k-points, bands at 4 k-points): 39 s on 4 vCPUs (Intel Xeon).", "r²SCAN+SOC single point with band energies, 2 runs (24 atoms, 36 k-points): 18 s (bands at 13 k-points) and 30 s (with a search for the band edges over many further k-points) on 16 vCPUs.", "Together these used 45 vCPU-minutes."]}}